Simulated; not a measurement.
{"formula": "Dy2NiMnO6", "space_group": "P2_1/c", "property": "refractive index and optical absorption", "method": {"name": "r²SCAN+U by independent particles, moved to HSE06's gap, without excitons, local fields, phonons or spin–orbit coupling", "program": "our DFT code", "known_error": "We have no test on magnets or with 4f electrons held in the core, and in our tests on 54 other crystals with direct gaps over 1.2 eV, it missed the refractive index measured below the gap by 3% on average."}, "notes": ["In a magnet one shift for all transitions is crude, and those within an ion's own shell, which colour many such crystals, are missing. The 4f electrons of Dy are held in the core, so every transition from or to them is missing, and the real crystal can absorb light below these onsets.", "The onsets share the error of HSE06's gap. In our tests on 44 magnetic insulators of 3d metals, HSE06 missed the measured gap, mostly an edge of absorption, by 0.7 eV on average, and was usually too wide.", "Coordinates of k are in the reciprocal axes of the conventional cell.", "The remaining notes are on the crystal's structure and ground state.", "Dy is calculated as trivalent, with its 4f electrons held in the core, so their moment and levels are left out. Its PAW file is pslibrary's, regenerated with an added f projector that was set by agreement with VASP.", "In our tests on oxides, the gap in r²SCAN with a U missed measured ones by 0.5 eV on average, and was about as often too wide as too narrow.", "r²SCAN+U can choose the wrong magnetic order, or give one to a crystal that really has none."], "structure": {"cell": {"a": 5.211, "b": 5.541, "c": 9.083, "beta": 124.54}, "sites": [["Dy", "4e", 0.2296, 0.0717, 0.749], ["Ni", "2a", 0, 0, 0], ["Mn", "2d", 0.5, 0, 0.5], ["O", "4e", 0.1512, 0.1872, 0.4487], ["O", "4e", 0.2614, 0.7082, 0.444], ["O", "4e", 0.364, 0.0342, 0.2581]], "relaxed_in": "r²SCAN+U (U = 2.4 eV on Ni and 1.7 eV on Mn)", "starting_structure": "a calculated one from the Open Quantum Materials Database"}, "values": {"refractive_index_at_long_wavelengths": 2.29, "electronic_permittivity": 5.24, "refractive_index_at_589_nm": 2.41, "refractive_index_at_589_nm_by_polarisation": {"at 18° from c": 2.38, "at 17° from a": 2.41, "along b": 2.44}, "birefringence_at_long_wavelengths": 0.048, "birefringence_at_589_nm": 0.06, "abbe_number": 12, "onset_of_direct_absorption_at_1_per_μm_eV": 3.36, "onset_above_band_gap_eV": 0.3, "onset_of_direct_absorption_at_10_per_μm_eV": 3.42, "direct_absorption_at_589_nm_per_μm": 0, "efficiency_of_an_ideal_solar_cell_0.5_μm_thick_by_direct_absorption_percent": 1.7}, "ground_state": {"method": "r²SCAN+U", "program": "our DFT code", "energy_above_hull_meV_per_atom": 0, "magnetic_order_without_4f_moments": "ferromagnetic"}, "notes_on_the_results": {"notes": ["Every transition is moved up by 1.02 eV, which makes the least direct gap 3.36 eV, as in HSE06. The band gap in HSE06 is 3.07 eV, and without phonons nothing is absorbed between the two.", "The transition across r²SCAN+U's least direct gap, at the zone-boundary point k = (0.5, 0.5, −0.5), is forbidden or nearly so: its Kane energy 2|p|²/m is under 0.01 eV. The first transition at that point whose mean Kane energy is 1 eV or more lies 1.79 eV higher. But absorption is strong just above that gap, so the transition across the least direct gap doesn't describe the edge.", "The polarisations' onsets lie close together: their spread, from where one reaches 1 per μm to where all do, is 0.03 eV.", "Up to 10 eV, the mean ε₂, smoothed, has peaks of 6.0 at 3.7 eV and 4.1 at 5.9 eV.", "Sunlight (AM1.5G) offers 1.5 mA/cm² above the band gap of 3.07 eV, of which a film 500 nm thick on a mirror, with no reflection at its front, absorbs 0.7 by direct transitions. With only the radiative loss of a perfect absorber with that gap, a film's efficiency would be 1.7%."]}, "run_times": {"this_property": ["Our DFT code, HSE06 single point with band energies (20 atoms, 36 k-points, bands at 8 k-points, spin-polarised): 7.6 min on 16 vCPUs (AMD EPYC).", "Our DFT code, r²SCAN+U single point with independent-particle optics, 2 runs (20 atoms, 200 k-points, spin-polarised): 57 s (1 k-point for the optics, 67 empty bands) and 19 min (92 empty bands) on 16 vCPUs (AMD EPYC).", "Together these used 7.3 vCPU-hours."]}}